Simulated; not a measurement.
{"formula": "Rb2NpPuS4", "space_group": "P2/m", "property": "effective masses", "method": {"name": "r²SCAN+rVV10 without spin–orbit coupling or phonons, as the bare bands' conductivity masses, averaged over each edge's carriers at 300 K", "program": "The DFT code and BoltzTraP2 26.3.1", "known_error": "We have no test on magnets or on bands as narrow as its electrons', whose masses depend strongly on the functional, and whose real carriers often hop as small polarons."}, "notes": ["A carrier's mass is the harmonic mean over directions.", "The distance to the next band is the least at one k-point, among the states within 0.1 eV of the edge.", "A density-of-states mass is that of one band with both spins which would hold as many carriers.", "The moments are held in their order, which a real crystal may have lost at 300 K. Another order, even of nearly the same energy, can halve or double a heavy mass.", "Values are capped at 50 mₑ. A heavier mass is only rough, and the interpolation's noise can make it far too light.", "In reality an actinide's 5f bands are much changed by spin–orbit coupling and by correlation, which are left out, so the figures for any edge that is made of them are only a rough guide.", "Coordinates of k are in the reciprocal axes of the conventional cell.", "The remaining notes are on the crystal's structure and ground state.", "A partly filled 5f shell has several states in r²SCAN, and a calculation can end in one that is up to 0.1 eV per atom above the lowest, with another gap and another ranking of the magnetic orders.", "The ground state's moments on neptunium and plutonium are the spins alone, without the orbital moments that spin–orbit coupling brings. The real moments on neptunium and plutonium, and their order, may be quite different, or they may vanish.", "r²SCAN puts the filled 5f levels of neptunium and plutonium too high and the empty ones too low, so the real gap may be much wider than r²SCAN's.", "The ground state's two gaps alone don't show whether spin–orbit coupling has inverted the bands.", "With spin–orbit coupling a gap in r²SCAN+rVV10 is usually too narrow, unless the bands are inverted, so it needn't be nearer the real one than the gap without.", "r²SCAN+rVV10 can choose the wrong magnetic order, or give one to a crystal that really has none."], "caution": "Some of these results are doubtful; see the notes after them.", "values": {"electron_mass_mₑ": 8.4, "electron_masses_by_direction_mₑ": {"along b": 3.4, "at 6° from a": 21, "at 6° from the normal to the ab plane": "over 50"}, "electron_density_of_states_mass_mₑ": 6.2, "effective_density_of_conduction_states_at_300_K_per_cm3": 3.8e+20, "conduction_bottom_at": "zone-boundary point k = (0, 0.5, 0.5)", "distance_to_the_next_conduction_band_of_its_spin_eV": 0.1, "distance_to_the_conduction_bottom_of_the_other_spin_eV": 0.8, "hole_mass_mₑ": 1.0, "hole_masses_by_direction_mₑ": {"along b": 0.38, "at 6° from a": 4.3, "at 6° from the normal to the ab plane": 28}, "hole_density_of_states_mass_mₑ": 1.4, "effective_density_of_valence_states_at_300_K_per_cm3": 4.2e+19, "valence_top_at": "Γ", "distance_to_the_next_valence_band_of_its_spin_eV": 0.32, "distance_to_the_valence_top_of_the_other_spin_eV": 2.28}, "structure": {"cell": {"a": 7.187, "b": 4.18, "c": 7.959, "beta": 107.64}, "sites": [["Rb", "1a", 0, 0, 0], ["Rb", "1e", 0.5, 0.5, 0], ["Np", "1f", 0, 0.5, 0.5], ["Pu", "1g", 0.5, 0, 0.5], ["S", "2m", 0.2326, 0, 0.6965], ["S", "2n", 0.2683, 0.5, 0.3042]], "relaxed_in": "r²SCAN+rVV10", "starting_structure": "a calculated one from the Alexandria database"}, "ground_state": {"method": "r²SCAN+rVV10", "program": "dft", "energy_above_hull_meV_per_atom": 0, "magnetic_order": "ferromagnetic", "kind_of_order_is_decided_in_this_method": false}, "notes_on_the_results": {"notes": ["Spin–orbit coupling, which is left out, takes much of r²SCAN+rVV10's gap, so the real masses may be far from these, and even several times lighter.", "Electrons, whose edge lies at the zone-boundary point k = (0, 0.5, 0.5): 3.36 mₑ along b, 21.1 at 6° from a and 95 at 6° from the normal to the ab plane, with a harmonic mean of 8.44. Their density-of-states mass, that of one band with both spins which would hold as many carriers as all their valleys do, is 6.16 mₑ. At the edge's own wavevector, the next band of its spin lies 0.13 eV higher. Among the states within 0.1 eV of the edge, that vertical distance falls to about 0.10 eV. The other spin's edge lies about 0.80 eV higher.", "HSE06 puts the conduction bottom at zone-boundary point k = (0.5, 0.5, −0.5), so the electrons' masses may differ from these.", "The gap of these bands, 0.28 eV, is well under HSE06's, 1.45, so their edges may be other states than the real ones, or have other shapes.", "The remaining notes are on the crystal's structure and ground state.", "The magnetic order is undecided, since the lowest states are too close to rank with confidence."]}, "run_times": {"this_property": ["r²SCAN+rVV10 single point with band energies, 5 runs (8 atoms, 200 k-points, spin-polarised): from 1.9 min (bands at 74 k-points) to 4.4 min (bands at 256 k-points) on 16 vCPUs, summing to 14 min.", "BoltzTraP2, band interpolation and Boltzmann transport (8 atoms, 7 bands, 580 irreducible k-points): 6 s on 4 vCPUs (AMD EPYC).", "Together these used 3.7 vCPU-hours."]}}